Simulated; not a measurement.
{"formula": "AgZnPO4", "space_group": "P2_1/c", "property": "point defect", "of": {"defect": "Al on Zn's site"}, "method": {"name": "DD-RSH-CAM supercell at one k-point, with the atoms held where r²SCAN left them after a search in PBEsol, and corrected for its size", "program": "VASP 6.6.1, with our DFT code for the band gap and the permittivities, and pydefect 0.10.1 for the correction", "known_error": "Seventeen donors' levels were 0.19 eV from measured ones on average, but the six deeper than 0.1 eV were 0.4 off and the worst 1.7."}, "notes": ["Charges from +1 to −1 were calculated, in a supercell of 112 atoms whose images lie 12.5 Å apart. There, at one mean-value k-point, away from Γ, VASP relaxed eleven defect structures with PBEsol, and then, with r²SCAN, the best at each charge that the defect held. A relaxation stops, often at its first step in the second functional, once it is predicted to gain under 4 meV more in the first or 8 meV in the second, and that gain is counted. One that runs out of steps may have up to 50 meV left. The size correction (after Kumagai and Oba) uses a static permittivity of 5.9 to 7.4 by axis.", "Only the nearest neighbours are listed, so longer bonds may be left out.", "In our tests on nine oxides of Zn, Cd or main-group metals, DD-RSH-CAM's gap was always wider than the measured one, by 0.7 eV on average. So this gap may be too wide, and levels may lie nearer one edge or both than is given.", "The remaining notes are on the crystal's structure and ground state.", "r²SCAN puts Cu's and Ag's filled d levels too high, so such a compound's gap is typically 0.8 to 1.5 eV too narrow, and can close."], "caution": "Some of these results are doubtful; see the notes after them.", "values": {"host_band_gap_eV": 6.01, "stable_charges": null, "transition_levels": [{"charges": "+1/-1", "above_valence_band_eV": null, "below_conduction_band_eV": null}]}, "structure": {"cell": {"a": 5.119, "b": 10.447, "c": 8.871, "beta": 124.08}, "sites": [["Ag", "4e", 0.1705, 0.1058, 0.4843], ["Zn", "4e", 0.3429, 0.6579, 0.5262], ["P", "4e", 0.3853, 0.1059, 0.2066], ["O", "4e", 0.0709, 0.1221, 0.1905], ["O", "4e", 0.3509, 0.671, 0.1155], ["O", "4e", 0.351, 0.1645, 0.0377], ["O", "4e", 0.4771, 0.5371, 0.7237]], "relaxed_in": "r²SCAN", "starting_structure": "a measured one from the Crystallography Open Database"}, "ground_state": {"method": "r²SCAN", "program": "our DFT code", "energy_above_hull_meV_per_atom": 0, "magnetic_order": "none"}, "notes_on_the_results": {"notes": ["VASP then ran DD-RSH-CAM on two of the defect's structures and on the perfect cell, with the atoms held. Those are the states that were stable in r²SCAN or might become so, and the hybrid hasn't tested any other charge. The valence-band top is the perfect cell's highest level, moved by r²SCAN's step from its k-point to the true top, and the gap of 6.0 eV is DD-RSH-CAM's by our DFT code. DD-RSH-CAM's share of exact exchange falls from 100% at short range to 34% at long range, which is the inverse of the crystal's electronic permittivity, and is half way between at 0.3 Å.", "The study in r²SCAN has these doubts. At a charge of −1, but for the move of the conduction-band bottom to HSE06's, electrons are bound hardly more deeply than in the perfect crystal, if at all, and may lie on the host. So that charge isn't counted. Whether a charge more negative than +1 is stable isn't known, since that turns on an energy that this method can't give. The hybrid ran only on its structures, so a level beside a charge of −1 isn't settled here either.", "As the Fermi level rises through the gap, the defect's charge seems to go from +1 to −1. (+1/−1) isn't settled, and came out 5.50 eV above the valence-band top and 0.51 eV below the conduction-band bottom. It takes more than one electron at once (negative U), and there the charge 0 lies 0.37 eV higher by a hydrogen-like estimate.", "Counting from the valence-band top, the study from r²SCAN's energies, in HSE06's gap of 3.6 eV, has (+1/−1) at 3.29 eV. That puts (+1/−1) 0.31 eV below HSE06's conduction-band bottom. Not all of that study's levels are settled.", "At a charge of +1, it has 4 O at 1.76 Å, where Zn had 4 O at 1.94 Å. At a charge of −1, it has 4 O at 1.73 to 1.76 Å, where Zn had 4 O at 1.94 Å, and one Ag atom has moved 2.9 Å off its site.", "At a charge of −1 the extra electrons spread widely from each of the search's usual starting structures that settled in PBEsol, whose conduction band lies too low. So four distorted starting structures were relaxed again at a k-point where that band lies 0.79 eV higher. The lowest structure that kept those electrons localised was relaxed in r²SCAN at the usual k-point, and kept them there too.", "The remaining notes are on the crystal's structure and ground state.", "An estimate puts this formula's other structure higher. It rests on a stored DFT result in our DFT code's r²SCAN+rVV10, shifted by a fit to the scale of our DFT code's r²SCAN. Only the shift depends on a structure that a learned potential relaxed."]}, "run_times": {"this_property": ["Our DFT code, r²SCAN DFPT permittivity and Born charges with their ground state (28 atoms, 54 k-points, further k-points of its own for the field's response): 83 s on 16 vCPUs (AMD EPYC).", "Our DFT code, RPA@r²SCAN dielectric matrix at one q-point with its ground state (28 atoms, 2 k-points, 1,639 empty bands, 150 eV screening cutoff): 68 s on 16 vCPUs (Intel Xeon).", "Our DFT code, DD-RSH-CAM single point (28 atoms, 45 k-points): 5.5 min on 16 vCPUs (Intel Xeon).", "Our DFT code, DD-RSH-CAM's screened stand-in single point with band energies (28 atoms, 45 k-points, bands at 3 k-points): 6.3 min on 16 vCPUs (Intel Xeon).", "Our DFT code, r²SCAN single point (28 atoms, 36 k-points): 16 s on 4 vCPUs (Intel Xeon Platinum 8488C).", "Our DFT code, HSE06 single point with band energies (28 atoms, 45 k-points, bands at 3 k-points): 7.2 min on 16 vCPUs (Intel Xeon).", "Our DFT code, r²SCAN single point with band energies (28 atoms, 72 k-points, bands at 4 k-points): 6 s on 16 vCPUs (AMD EPYC).", "Our DFT code, r²SCAN DFPT Γ-point phonons, permittivity and Born charges with their ground state (28 atoms, 54 k-points, further k-points of its own for the field's response): 3.5 min on 16 vCPUs (AMD EPYC).", "pydefect, finite-size charge corrections, 13 runs: 2 to 4 s each on 4 vCPUs, summing to 34 s.", "Its runs, timed or not, include those on the perfect crystal, and the semilocal search for the defect's structures."]}}